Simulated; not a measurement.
{"formula": "Pd4Ga3Si", "space_group": "R3", "property": "orbital make-up of the electronic states", "method": {"name": "r²SCAN, with Löwdin's projections of the states", "program": "our DFT code", "known_error": "In our tests on 61 crystals, our DFT code and VASP agreed within 0.05 eV on a centre and 1 point on a share nine times in ten, but another choice of orbitals often changes a share by 10 to 60% of itself, and typically moves a centre by 0.1 eV, or by 0.3 for an early metal's d and 0.7 for a metal's p."}, "notes": ["Our DFT code projects the states on free atoms' orbitals, made orthogonal by Löwdin's method, and our own script averages over energy, so counts and shares are approximate.", "A shell's centre is the mean energy of the middle 80% of its filled states, over all its element's atoms, and its marks are the means around their 10% and 90% points. Its count includes its share of the bonds, so a formally empty shell has one too.", "Energies are from the Fermi level, and states are counted down to −12 eV, or −17 for Ga 4s, Ga 4p and Si 3p. A shell may have gaps between its marks, so its centre is a mean and needn't be a level. Weight in a distant band can pull a mark far out, and the centre too.", "Densities of states are of both spins, and are converged to about 5%, except beside narrow peaks and in dips. Those at the Fermi level are averaged over about 0.1 eV, so beside a steep edge they take in its tail.", "The rest of the states lies in shells that aren't named, such as most elements' outer s, or in no orbital, as between the atoms. Most metals' empty p shells aren't projected on, so their neighbours' counts and shares take in part of that weight."], "structure": {"cell": {"a": 6.959, "c": 8.325}, "sites": [["Pd", "3a", 0, 0, 0], ["Pd", "9b", 0.0265, 0.2596, 0.4917], ["Ga", "9b", 0.1097, 0.7101, 0.9173], ["Si", "3a", 0, 0, 0.7073]], "relaxed_in": "r²SCAN", "starting_structure": "a calculated one, made by putting other elements into a structure from the Materials Project or the Crystallography Open Database and relaxing it with the learned potential PET-OMat"}, "values": {"filled_shells": {"Pd 4d": {"electrons_per_atom": 9.3, "centre_eV": -4.13, "lower_mark_eV": -6.2, "upper_mark_eV": -2.4}, "Ga 4s": {"electrons_per_atom": 1.1, "centre_eV": -7.29, "lower_mark_eV": -10.2, "upper_mark_eV": -1.8}, "Ga 4p": {"electrons_per_atom": 2.1, "centre_eV": -4.55, "lower_mark_eV": -9.1, "upper_mark_eV": -1.2}, "Si 3p": {"electrons_per_atom": 2.6, "centre_eV": -4.67, "lower_mark_eV": -8.1, "upper_mark_eV": -1.2}}, "states_at_the_fermi_level_per_eV_per_atom": 0.19, "mean_states_per_eV_per_atom_in_ranges_from_the_fermi_level": {"−1.5 to 0 eV": 0.28, "−0.3 to 0 eV": 0.16, "0 to 0.3 eV": 0.24, "0 to 1.5 eV": 0.28}, "shares_at_the_fermi_level_percent": {"Pd 4d": 36, "Ga 4p": 30, "Ga 4s": 14, "Si 3p": 11, "the rest": 9}, "states_at_the_fermi_level_per_eV_per_atom_of_its_element": {"Pd 4d": 0.14, "Ga 4s": 0.069, "Ga 4p": 0.15, "Si 3p": 0.17}}, "ground_state": {"method": "r²SCAN", "program": "our DFT code", "energy_above_hull_meV_per_atom": 9, "magnetic_order": "none"}, "notes_on_the_results": {"notes": ["Within 1.5 eV of the Fermi level the density of states, per eV and atom and averaged over about 0.1 eV, is highest (0.51) at −1.30 eV. It stays above half of that from −1.88 to −0.83 eV, which reaches beyond those 1.5 eV. Within 1.5 eV of the Fermi level it is lowest (0.12) at −0.45 eV."]}, "run_times": {"this_property": ["Our DFT code, r²SCAN single point with density of states (8 atoms, 7×7×7 k-mesh, 14×14×14 k-mesh for the density of states): 30 s on 16 vCPUs (AMD EPYC)."]}}